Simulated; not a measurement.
{"step": "cyclo[C(CH2CH3)(SiH)CHCHCHCH]* → cyclo[C(CH2CH3)(Si)CHCHCHCH]* + H*", "face": "CoSi₂(110)", "about": "Part of a network of reactions for the thermal atomic layer deposition of CoSi2 on itself. The slab was cut from the crystal at rev-vdW-DF2's lattice (a = 5.349 Å), and is 7.6 Å thick, with its lowest 60% of atoms held and Co and Si outermost. In rev-vdW-DF2 its surface energy is 16% above that of the lowest face that was tried, (111), at chemical potentials midway between those of the film's equilibria with its two neighbouring solids. In rev-vdW-DF2's tests of this slab with Cl, CO and an adatom, a finer k-mesh than the energies' moved an energy of adsorption by up to 0.03 eV (1.8%), a wider cell (where the site was the same) by 0.02 eV (1.3%), and more held layers by 0.03 eV (1.8%), where the percentages are of those energies' mean size.", "method": "Plane-wave PAW DFT in our DFT code. rev-vdW-DF2 made the structures and vibrations, from starts that learned potentials proposed, and r²SCAN+rVV10, optB88-vdW and RPBE are single points on those structures. optB88-vdW is close kin to rev-vdW-DF2, so their agreement shows little, and RPBE has no dispersion, so it binds large fragments too weakly. A star marks what is adsorbed. Each fragment is alone in its cell on a clean face, where a film that grows is crowded and rough. Energies are electronic, with no zero-point energy unless they say so. The slab is Co30Si60, with its lowest 54 atoms held, in a cell of 1.21 nm² by 25 Å, with a dipole correction. Its k-mesh is 2×2 shifted for structures and 3×3 shifted for energies, which are extrapolated from a Gaussian smearing of 0.2 eV. Each energy had a search for lower electronic states. rev-vdW-DF2's also tested for a magnet, and the other methods have spin only where it found one. Wavenumbers are with the slab held still, so by the reduced mass the stretch of a bond to one of its atoms is too low, by up to about half where that atom is much the lighter. Reactants and products are each at their lowest found, and apart, from runs that aren't among those timed here. Atoms count as bonded within 1.22 times the sum of their covalent radii plus 0.1 Å, and hollows of different stacking aren't told apart.", "search": "The learned potential PET-MAD began 18 scans and 40 guesses with the bonds half made, and refined the lowest, which it also tried at 24 other places. Another learned potential climbed from 32 copies of the lowest tops. DFT tried 4 of the lowest paths, and a lower one may exist. Moves between sites and conformers are taken to be faster than the step. One calculator jumped between all these structures, which is the likely cause of any warning on its trajectory's energy.", "known_errors": ["Against 15 barriers of small molecules on Ru, Rh, Ir and NiAl, derived from measurements (three are those of functionals that match molecular beams, one of them RPBE), the mean absolute error was 0.41 eV (46% of the mean size) in rev-vdW-DF2, 0.50 (55%) in r²SCAN+rVV10, 0.35 (39%) in optB88-vdW and 0.16 (18%) in RPBE. On average rev-vdW-DF2 put the 7 from the gas 0.56 eV (77%) too low, the 5 splittings on the surface 0.29 eV (31%) too low and the 3 recombinations 0.28 eV (22%) too high. In rev-vdW-DF2, 29 differences between them of over 0.2 eV (0.87 on average) were 58% off, and 86% had the right sign. So rev-vdW-DF2 missed our pass mark (0.2 eV and 25%, with differences under 50% off and 85% right in sign). RPBE met it. Trends between faces are barely tested. No measured case had a halogen, a precursor or a large ligand, or was on Mo or a silicide.", "A random 162 steps were searched again on PET-MAD alone, about three times as hard and from another seed. In rev-vdW-DF2 its top was over 0.1 eV lower (about 14% of a typical barrier) in 24, and that much higher in 11. Only 10 of the lower ones were converged saddles that lead to the products, and those were at most 0.5 eV lower.", "As a test of the program alone, VASP made r²SCAN+rVV10 single points on the same structures for 1099 steps of smaller fragments without spin. Its barriers differed from our DFT code's by a mean 0.004 eV (0.6% of their mean size), and by at most 0.03."], "outcome": "The top is a saddle that was converged on DFT's forces, with a negative curvature along its mode. DFT relaxations from its two sides gave the structures before and after it. Those could stop at 0.05 eV/Å, so either may be a shelf and no true minimum.", "top_above_the_reactants_eV": {"rev-vdW-DF2": 0.54, "r²SCAN+rVV10": 0.46, "optB88-vdW": 0.62, "RPBE": 0.0, "range": "0.62 eV, 153% of their mean size (0.16 eV without RPBE)"}, "reaction_energy_eV": {"rev-vdW-DF2": -0.07, "r²SCAN+rVV10": -0.23, "optB88-vdW": 0.14, "RPBE": -0.37, "range": "0.51 eV, 252% of their mean size (0.37 eV without RPBE)", "signs": "differ"}, "rates": {"about": "By transition-state theory, at kT/h over the highest in free energy of the top and the two sides, with no tunnelling, diffusion or count of equivalent paths. Where two fragments meet, a constant is per site, and is to be multiplied by both coverages. The adsorbate's atoms vibrate harmonically on a rigid slab, with imaginary modes and those under 50 cm⁻¹ raised to that, which understates the entropy of what is loosely bound.", "°C": [200, 300, 400], "forward": {"rev-vdW-DF2_zero_point_change_to_the_top_eV": -0.05, "rev-vdW-DF2_prefactor_over_the_top_at_300_°C_per_s": "3.0e+14", "log10_rate_constant_per_s": {"rev-vdW-DF2": [9.1, 10.2, 10.9], "r²SCAN+rVV10": [10.0, 10.8, 11.5], "optB88-vdW": [8.2, 9.4, 10.3], "RPBE": [13.0, 13.1, 13.1], "range": [4.8, 3.7, 2.8], "range_without_RPBE": [1.8, 1.4, 1.2]}}, "backward": {"rev-vdW-DF2_zero_point_change_to_the_top_eV": -0.03, "rev-vdW-DF2_prefactor_over_the_top_at_300_°C_per_s": "1.2e+13", "log10_rate_constant_per_s": {"rev-vdW-DF2": [6.8, 8.0, 8.8], "r²SCAN+rVV10": [6.0, 7.3, 8.2], "optB88-vdW": [8.1, 9.1, 9.7], "RPBE": [7.5, 8.2, 8.8], "range": [2.1, 1.8, 1.5], "range_without_RPBE": [2.1, 1.8, 1.5]}}}, "in_rev-vdW-DF2": {"apart": {"cyclo[C(CH2CH3)(SiH)CHCHCHCH]*": "Si to 1 Co and 1 Si; C to 1 Si (×2)", "cyclo[C(CH2CH3)(Si)CHCHCHCH]*": "Si to 2 Co and 4 Si", "H*": "H to 1 Co and 1 Si"}, "along_the_path": {"before": {"eV_against_the_top_on_the_structures_mesh": -0.05, "parting_Si9–H10_Å": 1.8, "bonded": "Si to 2 Co and 2 Si; H to 1 Co"}, "top": {"eV_against_the_top_on_the_structures_mesh": 0.0, "parting_Si9–H10_Å": 2.31, "bonded": "Si to 2 Co and 2 Si; H to 1 Co"}, "after": {"eV_against_the_top_on_the_structures_mesh": -0.12, "parting_Si9–H10_Å": 2.89, "bonded": "Si to 2 Co and 2 Si; H to 1 Co and 1 Si"}}, "at_the_top": {"bonds_to_the_slab_Å": {"Si9–Si(s)": [2.28, 2.28], "Si9–Co(s)": [2.3, 2.41], "H10–Co(s)": [1.52]}, "own_bonds_Å": {"C1–C5": 1.53, "C5–C8": 1.53, "C8–Si9": 1.94, "C8–C11": 1.49, "C11–C13": 1.37, "C13–C15": 1.44, "C8–C17": 1.49, "C15–C17": 1.37}, "bader_charge_e": 0.24, "bader_charges_e": {"C1": 0.02, "C5": 0.07, "C8": -0.57, "Si9": 0.95, "C11": -0.07, "C13": -0.03, "C15": -0.03, "C17": -0.1}, "work_function_eV": {"clean": 5.09, "with_it": 4.46}, "d_band_centre_of_the_bonded_atoms_when_clean_eV": -1.17, "largest_move_of_a_slab_atom_Å": 0.27, "wavenumbers_cm-1": "328i 32 47 54 92 100 137 149 209 222 232 295 308 390 406 481 572 585 709 724 739 789 810 848 897 913 958 1013 1023 1055 1068 1075 1154 1194 1254 1275 1316 1367 1383 1415 1431 1444 1449 1518 1821 2922 2941 2954 3002 3016 3109 3119 3130 3139", "structure_Å": "C1 0.00 0.00 3.87; H2 -0.21 0.05 2.79; H3 -0.24 -1.02 4.21; H4 -0.69 0.69 4.38; C5 1.45 0.37 4.17; H6 1.64 1.41 3.84; H7 1.63 0.36 5.26; C8 2.49 -0.54 3.54; Si9 2.47 -0.51 1.60; H10 2.15 1.77 1.51; C11 2.47 -2.01 3.73; H12 1.56 -2.62 3.72; C13 3.76 -2.47 3.85; H14 4.06 -3.51 3.94; C15 4.66 -1.35 3.79; H16 5.75 -1.42 3.82; C17 3.94 -0.20 3.62; H18 4.32 0.82 3.55; Co(s) 1.89 1.18 0.14; Co(s) 3.09 -2.27 0.08; Si(s) 4.01 -0.08 -0.03; Si(s) 0.99 -1.10 -0.03"}}, "run_times": ["a search for a fragment's poses with the learned potential PET-MAD (108 atoms): 1,231 s on 16 vCPUs (AMD EPYC).", "a search for a step's saddles with the learned potential PET-MAD (108 atoms): 4,427 s on 16 vCPUs (Intel Xeon).", "rev-vdW-DF2 search for a saddle and its ends in our DFT code, with the learned potential PET-MAD choosing the steps, 2 runs (108 atoms): 649 to 1,555 s each on 16 vCPUs (AMD EPYC, Intel Xeon).", "rev-vdW-DF2 relaxation of a slab in our DFT code (90 atoms): 25 s on 16 vCPUs (AMD EPYC).", "rev-vdW-DF2 single point on a slab in our DFT code, with a search for lower electronic states, 3 runs (90 to 108 atoms): 59 to 470 s each on 16 vCPUs (AMD EPYC, Intel Xeon).", "r²SCAN+rVV10 single point on a slab in our DFT code, with a search for lower electronic states, 2 runs (90 to 108 atoms): 132 to 214 s each on 16 vCPUs (AMD EPYC, Intel Xeon).", "optB88-vdW single point on a slab in our DFT code, with a search for lower electronic states, 2 runs (90 to 108 atoms): 74 to 154 s each on 16 vCPUs (AMD EPYC, Intel Xeon).", "RPBE single point on a slab in our DFT code, with a search for lower electronic states, 2 runs (90 to 108 atoms): 35 to 38 s each on 16 vCPUs (AMD EPYC).", "searches for saddles and their ends with a learned potential, and not DFT (108 atoms): 10 s on one shared H100.", "rev-vdW-DF2 force constants of an adsorbate by finite differences in our DFT code, 3 runs (108 atoms): 631 to 1,136 s each on 16 vCPUs (Intel Xeon)."]}